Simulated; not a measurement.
{"series": "A free film of monoclinic (P2₁/c) ZrO2 with (-111) faces, at its crystal's own lattice, bare", "what_changes": "the thickness", "about": "These values are gathered from the members' own records, and the series may have further members that aren't given here. A pair of members is compared in the methods that have both. The methods disagree on it if two put it in opposite orders, each by more than any stated margin, and it's otherwise too close to tell if one is within that margin. Signs are counted likewise. A percentage is null where the mean size is within the margin. Agreement between methods doesn't show that they're right.", "quantities": [{"quantity": "the mean surface energy of its two faces, in J/m²", "methods_and_checks": ["Single points, in VASP unless another code is named, on r²SCAN+rVV10 structures that the learned potential PET-MAD searched, at 0 K with static nuclei. One-shot HSE06 is HSE06's energy and levels on r²SCAN+rVV10's orbitals, without self-consistency. r²SCAN+rVV10's bare surface energies, as means over Wulff shapes, against 17 measured on oxides, nearly all by calorimetry on powders: 28% off on average (our mark is 25%), and 7 are too large in size; the changes between them are 79% off (mark 50%), and 37 of 49 go the right way. This missed our marks. The measurements disagree too: monoclinic ZrO2 has 3.45 J/m² by its heat of solution (Radha et al., 2009), and 1.93 by that of adsorbing water (Drazin and Castro, 2015). r²SCAN+rVV10's shifts of the outer atoms, against 18 from diffraction on TiO2, Al2O3, MgO and ZnO: 64% off on average (our mark is 40%), and 12 are too large in size; 16 of 18 have the right sign. This missed our marks. A search with twice the effort, from another seed, found a lower form, by over 0.02 J/m², in 0 of 40 bare films that keep their phase. The largest gain was 0.00 J/m², or 0% of their mean surface energy. The records give the forms so found, but a film with no such start may have missed as much."], "members": [{"member": "2 layers", "r²SCAN+rVV10": 1.321, "r²SCAN": 1.112, "PBEsol": 1.056, "LDA": 1.267, "one-shot HSE06": 1.017, "HSE06": 1.016}, {"member": "3 layers", "r²SCAN+rVV10": 1.36, "r²SCAN": 1.142, "PBEsol": 1.084, "LDA": 1.295, "one-shot HSE06": 1.046, "HSE06": 1.045}, {"member": "4 layers", "r²SCAN+rVV10": 1.36, "r²SCAN": 1.139, "PBEsol": 1.081, "LDA": 1.294, "one-shot HSE06": 1.042, "HSE06": 1.041}, {"member": "5 layers", "r²SCAN+rVV10": 1.363, "r²SCAN": 1.14, "PBEsol": 1.082, "LDA": 1.294, "one-shot HSE06": 1.044}, {"member": "6 layers", "r²SCAN+rVV10": 1.362, "r²SCAN": 1.139, "PBEsol": 1.081, "LDA": 1.293, "one-shot HSE06": 1.041}, {"member": "8 layers", "r²SCAN+rVV10": 1.362, "r²SCAN": 1.137, "PBEsol": 1.08, "LDA": 1.293, "one-shot HSE06": 1.041}, {"member": "10 layers", "r²SCAN+rVV10": 1.36, "r²SCAN": 1.135, "PBEsol": 1.079, "LDA": 1.292, "one-shot HSE06": 1.038}], "agreement": {"margin": 0.02, "all methods": {"on_each_member's_sign": {"agree": 7, "disagree": 0}, "on_each_pair's_order": {"agree": 6, "disagree": 0, "too_close_to_tell": 15}}, "r²SCAN against r²SCAN+rVV10": {"on_each_member's_sign": {"agree": 7, "disagree": 0}, "on_each_pair's_order": {"agree": 6, "disagree": 0, "too_close_to_tell": 15}, "mean_difference": -0.221, "mean_absolute_difference_as_percent_of_the_mean_size": 16.3, "mean_absolute_difference_in_changes_between_members_as_percent_of_their_mean_size": null}, "PBEsol against r²SCAN+rVV10": {"on_each_member's_sign": {"agree": 7, "disagree": 0}, "on_each_pair's_order": {"agree": 6, "disagree": 0, "too_close_to_tell": 15}, "mean_difference": -0.278, "mean_absolute_difference_as_percent_of_the_mean_size": 20.5, "mean_absolute_difference_in_changes_between_members_as_percent_of_their_mean_size": null}, "LDA against r²SCAN+rVV10": {"on_each_member's_sign": {"agree": 7, "disagree": 0}, "on_each_pair's_order": {"agree": 6, "disagree": 0, "too_close_to_tell": 15}, "mean_difference": -0.0657, "mean_absolute_difference_as_percent_of_the_mean_size": 4.8, "mean_absolute_difference_in_changes_between_members_as_percent_of_their_mean_size": null}, "one-shot HSE06 against r²SCAN+rVV10": {"on_each_member's_sign": {"agree": 7, "disagree": 0}, "on_each_pair's_order": {"agree": 6, "disagree": 0, "too_close_to_tell": 15}, "mean_difference": -0.317, "mean_absolute_difference_as_percent_of_the_mean_size": 23.4, "mean_absolute_difference_in_changes_between_members_as_percent_of_their_mean_size": null}, "HSE06 against r²SCAN+rVV10": {"on_each_member's_sign": {"agree": 3, "disagree": 0}, "on_each_pair's_order": {"agree": 2, "disagree": 0, "too_close_to_tell": 1}, "mean_difference": -0.313, "mean_absolute_difference_as_percent_of_the_mean_size": 23.2, "mean_absolute_difference_in_changes_between_members_as_percent_of_their_mean_size": 35.9}}}, {"quantity": "the film's energy over the compound's usual crystal, in meV per cation", "methods_and_checks": ["Single points, in VASP unless another code is named, on r²SCAN+rVV10 structures that the learned potential PET-MAD searched, at 0 K with static nuclei. One-shot HSE06 is HSE06's energy and levels on r²SCAN+rVV10's orbitals, without self-consistency. r²SCAN+rVV10's bare surface energies, as means over Wulff shapes, against 17 measured on oxides, nearly all by calorimetry on powders: 28% off on average (our mark is 25%), and 7 are too large in size; the changes between them are 79% off (mark 50%), and 37 of 49 go the right way. This missed our marks. The measurements disagree too: monoclinic ZrO2 has 3.45 J/m² by its heat of solution (Radha et al., 2009), and 1.93 by that of adsorbing water (Drazin and Castro, 2015). r²SCAN+rVV10's shifts of the outer atoms, against 18 from diffraction on TiO2, Al2O3, MgO and ZnO: 64% off on average (our mark is 40%), and 12 are too large in size; 16 of 18 have the right sign. This missed our marks. A search with twice the effort, from another seed, found a lower form, by over 0.02 J/m², in 0 of 40 bare films that keep their phase. The largest gain was 0.00 J/m², or 0% of their mean surface energy. The records give the forms so found, but a film with no such start may have missed as much."], "members": [{"member": "2 layers", "r²SCAN+rVV10": 914.5, "r²SCAN": 769.8, "PBEsol": 731.5, "LDA": 877.4, "one-shot HSE06": 704.0, "HSE06": 703.4}, {"member": "3 layers", "r²SCAN+rVV10": 627.9, "r²SCAN": 527.3, "PBEsol": 500.4, "LDA": 597.9, "one-shot HSE06": 483.0, "HSE06": 482.5}, {"member": "4 layers", "r²SCAN+rVV10": 471.0, "r²SCAN": 394.3, "PBEsol": 374.4, "LDA": 447.9, "one-shot HSE06": 360.9, "HSE06": 360.5}, {"member": "5 layers", "r²SCAN+rVV10": 377.4, "r²SCAN": 315.8, "PBEsol": 299.7, "LDA": 358.3, "one-shot HSE06": 289.1}, {"member": "6 layers", "r²SCAN+rVV10": 314.4, "r²SCAN": 262.8, "PBEsol": 249.5, "LDA": 298.5, "one-shot HSE06": 240.3}, {"member": "8 layers", "r²SCAN+rVV10": 235.8, "r²SCAN": 196.9, "PBEsol": 187.0, "LDA": 223.8, "one-shot HSE06": 180.3}, {"member": "10 layers", "r²SCAN+rVV10": 188.4, "r²SCAN": 157.2, "PBEsol": 149.4, "LDA": 179.0, "one-shot HSE06": 143.8}], "agreement": {"margin": 3.0, "all methods": {"on_each_member's_sign": {"agree": 7, "disagree": 0}, "on_each_pair's_order": {"agree": 21, "disagree": 0}}, "r²SCAN against r²SCAN+rVV10": {"on_each_member's_sign": {"agree": 7, "disagree": 0}, "on_each_pair's_order": {"agree": 21, "disagree": 0}, "mean_difference": -72.2, "mean_absolute_difference_as_percent_of_the_mean_size": 16.1, "mean_absolute_difference_in_changes_between_members_as_percent_of_their_mean_size": 15.7}, "PBEsol against r²SCAN+rVV10": {"on_each_member's_sign": {"agree": 7, "disagree": 0}, "on_each_pair's_order": {"agree": 21, "disagree": 0}, "mean_difference": -91.1, "mean_absolute_difference_as_percent_of_the_mean_size": 20.4, "mean_absolute_difference_in_changes_between_members_as_percent_of_their_mean_size": 19.9}, "LDA against r²SCAN+rVV10": {"on_each_member's_sign": {"agree": 7, "disagree": 0}, "on_each_pair's_order": {"agree": 21, "disagree": 0}, "mean_difference": -20.9, "mean_absolute_difference_as_percent_of_the_mean_size": 4.7, "mean_absolute_difference_in_changes_between_members_as_percent_of_their_mean_size": 4.0}, "one-shot HSE06 against r²SCAN+rVV10": {"on_each_member's_sign": {"agree": 7, "disagree": 0}, "on_each_pair's_order": {"agree": 21, "disagree": 0}, "mean_difference": -104.0, "mean_absolute_difference_as_percent_of_the_mean_size": 23.3, "mean_absolute_difference_in_changes_between_members_as_percent_of_their_mean_size": 22.8}, "HSE06 against r²SCAN+rVV10": {"on_each_member's_sign": {"agree": 3, "disagree": 0}, "on_each_pair's_order": {"agree": 3, "disagree": 0}, "mean_difference": -156.0, "mean_absolute_difference_as_percent_of_the_mean_size": 23.2, "mean_absolute_difference_in_changes_between_members_as_percent_of_their_mean_size": 22.7}}}, {"quantity": "the film's gap, in eV", "methods_and_checks": ["Single points, in VASP unless another code is named, on r²SCAN+rVV10 structures that the learned potential PET-MAD searched, at 0 K with static nuclei. One-shot HSE06 is HSE06's energy and levels on r²SCAN+rVV10's orbitals, without self-consistency. The crystals' ionisation energies in HSE06, one-shot or self-consistent, against 9 from photoemission on oxides and GaN: 7% off on average (our mark is 10%), and 3 are too large in size; the changes between them are 71% off (mark 50%), and 24 of 27 go the right way. This missed our marks. A search with twice the effort, from another seed, found a lower form, by over 0.02 J/m², in 0 of 40 bare films that keep their phase. The largest gain was 0.00 J/m², or 0% of their mean surface energy. The records give the forms so found, but a film with no such start may have missed as much. One-shot gaps are wider than self-consistent ones by 10% in TiO2, 32% in CeO2, and within 5% of them in our other compounds that had both."], "members": [{"member": "2 layers", "r²SCAN+rVV10": 4.17, "one-shot HSE06": 5.37, "HSE06": 5.26}, {"member": "3 layers", "r²SCAN+rVV10": 4.11, "one-shot HSE06": 5.3, "HSE06": 5.19}, {"member": "4 layers", "r²SCAN+rVV10": 3.97, "one-shot HSE06": 5.16, "HSE06": 5.05}, {"member": "5 layers", "r²SCAN+rVV10": 3.92, "one-shot HSE06": 5.11}, {"member": "6 layers", "r²SCAN+rVV10": 3.89, "one-shot HSE06": 5.08}, {"member": "8 layers", "r²SCAN+rVV10": 3.86, "one-shot HSE06": 5.05}, {"member": "10 layers", "r²SCAN+rVV10": 3.85, "one-shot HSE06": 5.03}], "agreement": {"margin": 0.05, "all methods": {"on_each_member's_sign": {"agree": 7, "disagree": 0}, "on_each_pair's_order": {"agree": 16, "disagree": 0, "too_close_to_tell": 5}}, "one-shot HSE06 against r²SCAN+rVV10": {"on_each_member's_sign": {"agree": 7, "disagree": 0}, "on_each_pair's_order": {"agree": 16, "disagree": 0, "too_close_to_tell": 5}, "mean_difference": 1.19, "mean_absolute_difference_as_percent_of_the_mean_size": 30.0, "mean_absolute_difference_in_changes_between_members_as_percent_of_their_mean_size": 3.9}, "HSE06 against r²SCAN+rVV10": {"on_each_member's_sign": {"agree": 3, "disagree": 0}, "on_each_pair's_order": {"agree": 3, "disagree": 0}, "mean_difference": 1.08, "mean_absolute_difference_as_percent_of_the_mean_size": 26.5, "mean_absolute_difference_in_changes_between_members_as_percent_of_their_mean_size": 5.0}}}, {"quantity": "the crystal's ionisation energy through the film's faces, as their mean, in eV", "methods_and_checks": ["Single points, in VASP unless another code is named, on r²SCAN+rVV10 structures that the learned potential PET-MAD searched, at 0 K with static nuclei. One-shot HSE06 is HSE06's energy and levels on r²SCAN+rVV10's orbitals, without self-consistency. The crystals' ionisation energies in HSE06, one-shot or self-consistent, against 9 from photoemission on oxides and GaN: 7% off on average (our mark is 10%), and 3 are too large in size; the changes between them are 71% off (mark 50%), and 24 of 27 go the right way. This missed our marks. A search with twice the effort, from another seed, found a lower form, by over 0.02 J/m², in 0 of 40 bare films that keep their phase. The largest gain was 0.00 J/m², or 0% of their mean surface energy. The records give the forms so found, but a film with no such start may have missed as much. One-shot gaps are wider than self-consistent ones by 10% in TiO2, 32% in CeO2, and within 5% of them in our other compounds that had both."], "members": [{"member": "2 layers", "r²SCAN+rVV10": 6.97, "one-shot HSE06": 7.71, "HSE06": 7.67}, {"member": "3 layers", "r²SCAN+rVV10": 7.15, "one-shot HSE06": 7.88, "HSE06": 7.85}, {"member": "4 layers", "r²SCAN+rVV10": 7.16, "one-shot HSE06": 7.89, "HSE06": 7.85}, {"member": "5 layers", "r²SCAN+rVV10": 7.16, "one-shot HSE06": 7.89}, {"member": "6 layers", "r²SCAN+rVV10": 7.16, "one-shot HSE06": 7.89}, {"member": "8 layers", "r²SCAN+rVV10": 7.17, "one-shot HSE06": 7.9}, {"member": "10 layers", "r²SCAN+rVV10": 7.17, "one-shot HSE06": 7.9}], "agreement": {"margin": 0.05, "all methods": {"on_each_member's_sign": {"agree": 7, "disagree": 0}, "on_each_pair's_order": {"agree": 6, "disagree": 0, "too_close_to_tell": 15}}, "one-shot HSE06 against r²SCAN+rVV10": {"on_each_member's_sign": {"agree": 7, "disagree": 0}, "on_each_pair's_order": {"agree": 6, "disagree": 0, "too_close_to_tell": 15}, "mean_difference": 0.731, "mean_absolute_difference_as_percent_of_the_mean_size": 10.3, "mean_absolute_difference_in_changes_between_members_as_percent_of_their_mean_size": 4.7}, "HSE06 against r²SCAN+rVV10": {"on_each_member's_sign": {"agree": 3, "disagree": 0}, "on_each_pair's_order": {"agree": 2, "disagree": 0, "too_close_to_tell": 1}, "mean_difference": 0.697, "mean_absolute_difference_as_percent_of_the_mean_size": 9.8, "mean_absolute_difference_in_changes_between_members_as_percent_of_their_mean_size": 5.3}}}, {"quantity": "the mean surface stress, in N/m", "methods_and_checks": ["Single points, in VASP unless another code is named, on r²SCAN+rVV10 structures that the learned potential PET-MAD searched, at 0 K with static nuclei. One-shot HSE06 is HSE06's energy and levels on r²SCAN+rVV10's orbitals, without self-consistency. It hasn't been checked against measurements. A search with twice the effort, from another seed, found a lower form, by over 0.02 J/m², in 0 of 40 bare films that keep their phase. The largest gain was 0.00 J/m², or 0% of their mean surface energy. The records give the forms so found, but a film with no such start may have missed as much."], "members": [{"member": "2 layers", "r²SCAN+rVV10": 2.96}, {"member": "3 layers", "r²SCAN+rVV10": 2.89}, {"member": "4 layers", "r²SCAN+rVV10": 2.91}, {"member": "5 layers", "r²SCAN+rVV10": 2.88}, {"member": "6 layers", "r²SCAN+rVV10": 2.9}, {"member": "8 layers", "r²SCAN+rVV10": 2.93}, {"member": "10 layers", "r²SCAN+rVV10": 2.94}]}]}